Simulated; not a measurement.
{"formula": "CePdI6", "space_group": "P-31m", "property": "orbital make-up of the electronic states", "method": {"name": "r²SCAN+rVV10, with Löwdin's projections of the states", "program": "our DFT code", "known_error": "In our tests on 61 crystals, our DFT code and VASP agreed within 0.05 eV on a centre and 1 point on a share nine times in ten, but another choice of orbitals often changes a share by 10 to 60% of itself, and typically moves a centre by 0.1 eV, or by 0.3 for an early metal's d and 0.7 for a metal's p."}, "notes": ["Our DFT code projects the states on free atoms' orbitals, made orthogonal by Löwdin's method, and our own script averages over energy, so counts and shares are approximate.", "A shell's centre is the mean energy of the middle 80% of its filled states, over all its element's atoms, and its marks are the means around their 10% and 90% points. Its count includes its share of the bonds, so a formally empty shell has one too.", "Energies are from the valence-band top, and states are counted down to −12 eV, or −17 for Ce 5d and I 5p. A shell may have gaps between its marks, so its centre is a mean and needn't be a level. Weight in a distant band can pull a mark far out, and the centre too.", "The shares of the highest filled and the lowest empty state are means over any states that are degenerate with them. Those within 0.3 eV can differ, since a flatter band nearby can outweigh that state.", "The rest of the states lies in shells that aren't named, such as most elements' outer s, or in no orbital, as between the atoms. Most metals' empty p shells aren't projected on, so their neighbours' counts and shares take in part of that weight.", "The d shell of Ce is wide enough to take in part of the neighbours' states, so its weight in the filled states can be too high.", "These states are calculated without spin–orbit coupling, which would split Ce 4f and I 5p.", "The remaining notes are on the crystal's structure and ground state.", "r²SCAN leaves the 4f electron of trivalent Ce at the Fermi level, which can make an insulator a metal. A partly filled 4f shell has several states in r²SCAN, and a calculation can end in one that is up to 0.1 eV per atom above the lowest.", "Without a U, the gap in r²SCAN+rVV10 of a compound with moments on an open d shell can be several times too narrow.", "r²SCAN+rVV10 can choose the wrong magnetic order, or give one to a crystal that really has none."], "caution": "The crystal's structure or ground state is in some doubt; see the notes after the results.", "values": {"filled_shells": {"Ce 5d": {"electrons_per_atom": 2.2, "centre_eV": null, "lower_mark_eV": null, "upper_mark_eV": -1.3}, "Ce 4f": {"electrons_per_atom": 1.1, "centre_eV": -0.95, "lower_mark_eV": -2.0, "upper_mark_eV": -0.1}, "Pd 4d": {"electrons_per_atom": 9.0, "centre_eV": -2.83, "lower_mark_eV": -4.1, "upper_mark_eV": -1.0}, "I 5p": {"electrons_per_atom": 5.1, "centre_eV": -2.04, "lower_mark_eV": -3.7, "upper_mark_eV": -0.8}}, "shares_within_0.3_eV_of_the_valence_band_top_percent": {"I 5p": 63, "Pd 4d": 21, "Ce 4f": 13, "Ce 5d": 2, "the rest": 1}, "shares_within_0.3_eV_of_the_conduction_band_bottom_percent": {"Ce 4f": 78, "I 5p": 14, "Pd 4d": 8, "the rest": 1}, "shares_of_the_highest_filled_state_percent": {"I 5p": 72, "Pd 4d": 22, "Ce 5d": 4, "the rest": 1}, "shares_of_the_lowest_empty_state_percent": {"Ce 4f": 93, "I 5p": 4, "Pd 4d": 3}}, "structure": {"cell": {"a": 7.207, "c": 6.972}, "sites": [["Ce", "1a", 0, 0, 0], ["Pd", "1b", 0, 0, 0.5], ["I", "6k", 0.3261, 0, 0.2707]], "relaxed_in": "r²SCAN+rVV10", "starting_structure": "a calculated one from the Alexandria database"}, "ground_state": {"method": "r²SCAN+rVV10", "program": "our DFT code", "energy_above_hull_meV_per_atom": 86, "magnetic_order": "antiferromagnetic"}, "notes_on_the_results": {"notes": ["Part of Ce 5d lies far down, among the s bands, which pull its lower mark down to −11.3 eV, and can pull its centre too, which comes out at −3.34 eV, so neither is given as a value.", "The remaining notes are on the crystal's structure and ground state.", "In its magnetic order, a distortion strains the crystal by up to 0.6% and shifts atoms by up to 0.03 Å, which is averaged out in the structure that is given.", "The ground state's band edges weren't searched for again with spin–orbit coupling, so its gap with that may be too wide.", "Its Ce comes out tetravalent, with no moment, which is doubtful in a compound without N, O, F or Cl: in our tests Ce was trivalent in all 30 such compounds that had a gap and a measured structure, though most of their formulas ask for that. So the real crystal, if it exists, may have moments on Ce, and then a narrower gap or none, whatever the method's usual error."]}, "run_times": {"this_property": ["Our DFT code, r²SCAN+rVV10 single point with density of states (16 atoms, 60 k-points, 320-point k-mesh for the density of states, spin-polarised): 4.4 min on 16 vCPUs (Intel Xeon)."]}}